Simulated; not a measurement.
{"formula": "LiMnPO4", "space_group": "Pnma", "property": "the electronic and static permittivities, Born charges and optical vibrations at Γ", "method": {"name": "the dielectric response, starting from the crystal as relaxed in PBE+D3", "program": "our DFT code", "run_in": "PBE+D3", "as_run": ["Our DFT code calculated the response to a field and the vibrations at Γ by perturbation theory in PBE+D3, for the relaxed crystal, in its magnetic order."], "by_quantity": ["birefringence: PBE+D3, of the electrons alone, at long wavelengths; in size", "refractive index: PBE+D3, of the electrons alone, at long wavelengths"], "in_general": "Perturbation theory gives the electronic permittivity and, except in most magnets, the Born charges. Where it can't take the ground state's functional, another stands in. Harmonic vibrations give the ions' part. Against measurements, r²SCAN's electronic permittivity was typically 5% off (HSE06's 2%), at worst 31% high or 66% low, and the top frequency 3%. Across 120 crystals, r²SCAN's static permittivity was typically 4% off below 20, and 21% above. Our DFT code gives the electrons' response and force constants. A repeat uses VASP. Our own scripts take slopes where runs give only forces or Berry phases, impose symmetry and sum rules, find the modes, and apply Gonze and Lee's formulas."}, "notes": ["Our DFT code calculated the response to a field and the vibrations at Γ by perturbation theory in PBE+D3, for the relaxed crystal, in its magnetic order."], "caution": "Some of these results are doubtful; see the notes after them.", "values": {"electronic_permittivity": 3.33, "static_permittivity": 10.3, "refractive_index": 1.825, "birefringence": 0.051, "lowest_optical_vibration_at_Γ_in_cm⁻¹": 81, "highest_vibration_at_Γ_without_the_longitudinal_shift_in_cm⁻¹": 1087, "highest_vibration_at_Γ_with_the_longitudinal_shift_in_cm⁻¹": 1125}, "structure": {"cell": {"a": 10.393, "b": 6.082, "c": 4.726}, "sites": [["Li", "4a", 0, 0, 0], ["Mn", "4c", 0.2187, 0.25, 0.4722], ["P", "4c", 0.4087, 0.25, 0.9103], ["O", "4c", 0.0467, 0.25, 0.7173], ["O", "4c", 0.4065, 0.25, 0.2349], ["O", "8d", 0.1621, 0.5465, 0.2769]], "relaxed_in": "PBE+D3", "starting_structure": "a measured one from the Crystallography Open Database"}, "notes_on_the_results": {"notes": ["Electronic permittivity ε∞, with the ions held: 3.33 along a, 3.42 along b and 3.24 along c, with a mean of 3.33. Well below the gap and above the vibrations, the mean gives a refractive index of 1.825, and the birefringence is 0.051.", "Born charges in e, as means over directions: Li +1.13 (principal values +0.84, +1.18 and +1.37), Mn +2.49 (principal values +2.17, +2.65 and +2.67), P +3.35, O1 −1.73 (principal values −2.56, −1.40 and −1.25), O2 −1.67 (principal values −2.46, −1.37 and −1.17), O3 −1.79 (principal values −2.51, −1.70 and −1.15).", "Static permittivity, with the ions free and the cell held: 11.0 along a, 10.7 along b and 9.06 along c, with a mean of 10.3. Of the 6.93 that the ions add to the mean, 1.60 comes from the vibration at 224 cm⁻¹ (kinetic energy 40% Mn, 29% O and 21% Li) and 1.26 from that at 148 cm⁻¹ (70% Li and 20% O). The lowest vibration that adds 0.1 or more is at 122 cm⁻¹ (51% O, 25% P and 16% Li), and adds 0.34. The polar vibrations' mean frequency, weighted by what each adds and taken over inverse squares, is 206 cm⁻¹.", "Optical vibrations at Γ, without the longitudinal shift, run from 81 to 1087 cm⁻¹, and number 81. The lowest one's kinetic energy is 42% O, 25% Mn and 25% P, and the highest one's 56% O and 43% P. With the field that a long polar wave brings, the highest frequency in any direction is 1125 cm⁻¹."], "on_the_method": {"caveats": ["D3's coefficients change steeply with this crystal's size, which may have given it a false cell, energy, modulus or magnetic order."]}}, "run_times": {"this_calculation": ["Our DFT code, PBE+D3 DFPT Γ-point phonons, permittivity and Born charges with their ground state (28 atoms, 48 k-points, 192-point k-mesh for the field's response in a reduced basis, spin-polarised): 9.4 min on 16 vCPUs (AMD EPYC)."]}}